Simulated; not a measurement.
{"what": "Decomposition of CH3C(O)CHCCH2 in the gas", "formula": "C5H6O", "about": "The first step by which one uncharged molecule falls into two, in the gas, which competes with atomic layer deposition. Routes of several steps, chains of radicals, reactions between molecules and those on surfaces weren't searched, and any of them can be far faster. The molecule is a precursor, a co-reactant or a possible by-product of a cycle that deposits a conductor, and may never have been made. Formulas show which atoms are joined, and no multiple bonds.", "method": {"program": "The DFT code, in Gaussian basis sets, with all electrons and scalar relativity (X2C), but for the values that are marked as in plane waves.", "search": "The learned potential OrbMol-v2 searched each species' shapes, conformers and spins. It also ranked the breaking of every bond outside a ring, and the usual eliminations, in which an atom or group moves through a ring of up to six to another that then leaves. It sought the saddles of up to six with low products. DFT followed the loss of each ligand from a metal, and what the potential found likeliest of the rest. Retro-ene steps, those that break two bonds of a ring, and most within one alkyl group weren't searched.", "structures": "The lowest few forms of each low spin, and the saddles, were relaxed in PBE0-D3(BJ), which also gave the harmonic vibrations. That used x2c-TZVPPall on C and H, and the energies' basis on other atoms.", "energies": "Single points on those structures, each with a search for lower electronic states, in x2c-TZVPPall (quadruple zeta from K on) with added diffuse functions, and with no counterpoise correction. Open shells are unrestricted, and so is a singlet where that lowers it. Each species has the spin that is lowest in ωB97M-V, which is the main method, and a saddle has the molecule's. ωB97M(2) is a double hybrid, which can fail badly for a partly filled d shell.", "CCSD(T)": "On restricted Hartree–Fock orbitals, in x2c-TZVPPall, plus MP2's change on going to x2c-QZVPPall with added diffuse functions. Hf to Hg instead have cc-pwCVTZ-PP and cc-pwCVQZ-PP, with core potentials. The valence is correlated, with any shells just under it. It isn't extrapolated to a complete basis.", "plane_waves": "Four functionals that are used on metals' surfaces are shown for comparison, and enter no rate. They are PAW single points on the same structures and spins, with 10 Å or more between periodic images, and cutoffs centred on 510 or 570 eV. RPBE has no dispersion, and optB88-vdW is close kin to rev-vdW-DF2, so their agreement shows little.", "thermal_terms": "An ideal gas of rigid rotors with unscaled harmonic vibrations, in one conformer. The entropy of modes under about 100 cm⁻¹ is damped by Grimme's formula. All the methods share these terms, and the spin–orbit shift.", "charges_and_bond_orders": "Intrinsic charges come from the DFT code's own form of intrinsic atomic orbitals, and bond orders are Wiberg–Mayer indices in similar orbitals.", "rates": "A channel with a saddle has transition-state theory's rate, with no tunnelling. One without is a rough ceiling, as no path was calculated: the equilibrium constant, times the rate at which its products would rejoin at every collision of hard spheres 5 Å across. That ceiling and kT/h cap every channel. A barrier to rejoining, a change of spin or the need to line up can make the real rate lower by powers of ten. Each is then slowed to 100 Pa of N2 by Lindemann and Hinshelwood's formula, with strong collisions and harmonic states. They're forward rates alone, and an error of 10 kJ/mol changes one 8-fold at 300 °C. The shared entropies' error can be tenfold too, and isn't in the spread."}, "check_against_measurements": "On 36 measured main-group bond enthalpies (nearly all to H, halogens or alkyls, and none of them to Ga or In), ωB97M-V is off by a mean of 10 kJ/mol (3.1%), and passes the marks that were set beforehand. Those had too few cases like this molecule's fastest channel to check it. Against 5 measured rates of silanes' and aluminium alkyls' eliminations at high pressure, the rates were off by a mean factor of 18.1 in ωB97M-V, 19.8 in PBE0-D3(BJ) and 86.0 in r²SCAN-D4. As free-energy barriers, in ωB97M-V, 8 differences between them of over 0.2 eV (0.68 on average) were 29% off, and 100% had the right sign. So ωB97M-V missed our pass mark (tenfold, with differences under 50% off and 85% right in sign). No transition metal's rate was checked, nor the slowing at low pressure.", "searched": {"starts_of_the_molecule": 32, "channels_ranked_by_the_learned_potential": 8, "saddles_sought": 0, "saddles_that_it_found": 0}, "doubts": ["A molecule with a ring or a multiple bond often falls apart fastest by a shift of hydrogen, a retro-ene step or its ring's opening, which the total lacks."], "channels": [{"reaction": "CH3C(O)CHCCH2 → CH3CO + CH2CCH", "how": "a covalent bond breaks", "products_less_the_molecule": {"enthalpy_at_298_K_kJ_per_mol": {"ωB97M-V": 321.2, "PBE0-D3(BJ)": 319.2, "r²SCAN-D4": 301.5, "ωB97M(2)": 320.0, "CCSD(T)": 315.9}, "agreement": "They agree on its sign, and span 20 kJ/mol, or 6% of ωB97M-V's.", "the_same_in_plane_waves": {"rev-vdW-DF2": 314.9, "r²SCAN+rVV10": 302.7, "optB88-vdW": 308.6, "RPBE": 281.0}, "PBE0-D3(BJ)_entropy_at_298_K_and_1_bar_J_per_mol_K": 184}, "ceiling_on_the_forward_rate_at_300_°C": {"log10_per_s_in_100_Pa_of_N2": {"ωB97M-V": -9.6, "PBE0-D3(BJ)": -9.4, "r²SCAN-D4": -7.8, "ωB97M(2)": -9.5, "CCSD(T)": -9.1}, "in_ωB97M-V": {"at_high_pressure": {"log10_per_s": -9.5, "Arrhenius_energy_kJ_per_mol": 322, "log10_of_the_prefactor_per_s": 19.8}, "log10_of_the_share_of_10_Pa_of_this_reactant_that_this_step_alone_would_split_at_equilibrium": -7.7}}}, {"reaction": "CH3C(O)CHCCH2 → CH2CCHCO + CH3", "how": "a covalent bond breaks", "products_less_the_molecule": {"enthalpy_at_298_K_kJ_per_mol": {"ωB97M-V": 361.4, "PBE0-D3(BJ)": 354.8, "r²SCAN-D4": 333.7, "ωB97M(2)": 363.0, "CCSD(T)": 356.8}, "agreement": "They agree on its sign, and span 29 kJ/mol, or 8% of ωB97M-V's.", "the_same_in_plane_waves": {"rev-vdW-DF2": 350.0, "r²SCAN+rVV10": 335.1, "optB88-vdW": 342.6, "RPBE": 315.7}, "PBE0-D3(BJ)_entropy_at_298_K_and_1_bar_J_per_mol_K": 165}, "ceiling_on_the_forward_rate_at_300_°C": {"log10_per_s_in_100_Pa_of_N2": {"ωB97M-V": -14.1, "PBE0-D3(BJ)": -13.5, "r²SCAN-D4": -11.6, "ωB97M(2)": -14.2, "CCSD(T)": -13.7}, "in_ωB97M-V": {"at_high_pressure": {"log10_per_s": -14.1, "Arrhenius_energy_kJ_per_mol": 363, "log10_of_the_prefactor_per_s": 19.1}, "log10_of_the_share_of_10_Pa_of_this_reactant_that_this_step_alone_would_split_at_equilibrium": -10.0}}}], "these_channels_together": {"conditions": "10 Pa of the vapour in 100 Pa of N2. In ωB97M-V at 300 °C the fastest is CH3C(O)CHCCH2 → CH3CO + CH2CCH, which has only a ceiling. It's for single molecules, with no oligomer counted.", "fastest_of_them_at_300_°C": "the same in every method", "log10_of_the_ceiling_on_the_forward_rate_per_s": {"100 °C": {"ωB97M-V": -25.3, "PBE0-D3(BJ)": -25.0, "r²SCAN-D4": -22.5, "ωB97M(2)": -25.1, "CCSD(T)": -24.5}, "200 °C": {"ωB97M-V": -15.8, "PBE0-D3(BJ)": -15.5, "r²SCAN-D4": -13.6, "ωB97M(2)": -15.6, "CCSD(T)": -15.2}, "300 °C": {"ωB97M-V": -9.6, "PBE0-D3(BJ)": -9.4, "r²SCAN-D4": -7.8, "ωB97M(2)": -9.5, "CCSD(T)": -9.1}, "400 °C": {"ωB97M-V": -5.2, "PBE0-D3(BJ)": -5.1, "r²SCAN-D4": -3.8, "ωB97M(2)": -5.1, "CCSD(T)": -4.8}}, "spread_across_methods_in_powers_of_ten": {"100 °C": 2.8, "200 °C": 2.2, "300 °C": 1.8, "400 °C": 1.5}, "°C_at_which_the_ceiling_on_the_forward_rate_reaches_0.01_per_s": {"ωB97M-V": 505, "PBE0-D3(BJ)": 500, "r²SCAN-D4": 460, "ωB97M(2)": 500, "CCSD(T)": 495}, "°C_at_which_CH3C(O)CHCCH2 → CH3CO + CH2CCH_alone_would_split_1%_of_10_Pa_of_its_reactant_at_equilibrium": {"ωB97M-V": 660, "PBE0-D3(BJ)": 655, "r²SCAN-D4": 605, "ωB97M(2)": 660, "CCSD(T)": 645}}, "species": [{"species": "CH3C(O)CHCCH2", "spin_in_ωB97M-V": "singlet", "in_PBE0-D3(BJ)": {"bond_lengths_Å": {"C–H": [1.08, 1.09], "C–C": [1.3, 1.31, 1.48, 1.5], "C–O": [1.21]}, "dipole_moment_D": 3.7, "highest_filled_level_eV": -7.28, "orbital_gap_eV": 5.81, "zero_point_energy_kJ_per_mol": 245.6, "entropy_at_298_K_J_per_mol_K": 337, "atoms_Å": "C 0.000 0.000 0.000; H 0.702 -0.449 0.694; H 0.006 -0.351 -1.026; C -0.824 0.923 0.386; C -1.644 1.864 0.771; H -2.629 1.617 1.155; C -1.323 3.312 0.723; C 0.025 3.719 0.200; H 0.817 3.267 0.800; H 0.158 3.363 -0.823; H 0.109 4.803 0.230; O -2.141 4.119 1.101"}}, {"species": "CH3CO", "spin_in_ωB97M-V": "doublet", "in_PBE0-D3(BJ)": {"bond_lengths_Å": {"C–H": [1.09], "C–C": [1.5], "C–O": [1.18]}, "atoms_Å": "C 0.000 0.000 0.000; H 0.512 0.941 0.216; H 0.000 -0.647 0.879; H 0.512 -0.542 -0.796; C -1.417 0.232 -0.418; O -2.005 1.244 -0.534"}}, {"species": "CH2CCH", "spin_in_ωB97M-V": "doublet", "in_PBE0-D3(BJ)": {"bond_lengths_Å": {"C–H": [1.06, 1.08], "C–C": [1.22, 1.36]}, "atoms_Å": "C 0.000 0.000 0.000; H -0.911 0.414 0.360; C 1.045 -0.475 -0.413; C 2.213 -1.006 -0.875; H 3.077 -1.087 -0.229; H 2.295 -1.357 -1.895"}}, {"species": "CH2CCHCO", "spin_in_ωB97M-V": "doublet", "in_PBE0-D3(BJ)": {"bond_lengths_Å": {"C–H": [1.08, 1.09], "C–C": [1.29, 1.31, 1.47], "C–O": [1.18]}, "atoms_Å": "C 0.000 0.000 0.000; H -0.251 -0.671 0.813; H 0.992 -0.067 -0.431; C -0.859 0.860 -0.441; C -1.726 1.736 -0.881; H -2.413 1.489 -1.689; C -1.800 3.080 -0.303; O -2.526 3.962 -0.599"}}, {"species": "CH3", "spin_in_ωB97M-V": "doublet", "in_PBE0-D3(BJ)": {"bond_lengths_Å": {"C–H": [1.08]}, "atoms_Å": "C 0.000 0.000 0.000; H 0.208 0.568 0.894; H -0.318 -1.029 0.076; H 0.110 0.460 -0.970"}}], "relaxed_again_in_plane_waves": {"method": "From the same search, relaxed in rev-vdW-DF2 with the spin held, and with vibrations by finite differences. Its entropy is harmonic, at 1 bar, with softer modes raised to 50 cm⁻¹.", "species": [{"species": "CH3C(O)CHCCH2", "in_rev-vdW-DF2": {"spin": "singlet", "entropy_at_298_K_J_per_mol_K": 347, "wavenumbers_cm⁻¹_(imaginary_as_negative)": "51 97 142 352 358 409 484 560 622 779 821 874 962 970 1004 1070 1210 1280 1337 1407 1413 1421 1677 1969 2956 3014 3037 3061 3068 3108"}}]}, "run_times": ["search over shapes, conformers and spins, with the learned potential OrbMol-v2, 5 runs (4 to 12 atoms): 11 to 29 s each on 4 vCPUs (AMD EPYC, Intel Xeon).", "rev-vdW-DF2 relaxations and vibrations in plane waves, in the DFT code (12 atoms): 617 s on 8 vCPUs (AMD EPYC).", "single points in four functionals in plane waves, in the DFT code, 6 runs (4 to 12 atoms): 67 to 165 s each on 8 vCPUs (AMD EPYC, Intel Xeon).", "PBE0-D3(BJ) relaxations and vibrations, in the DFT code, 5 runs (4 to 12 atoms): 8 to 112 s each on 4 vCPUs (AMD EPYC).", "single points in four functionals, with PBE0's charges and bond orders, in the DFT code, 5 runs (4 to 12 atoms): 8 to 44 s each on 4 vCPUs (AMD EPYC).", "survey of the ways to fall apart, with the learned potential OrbMol-v2 (12 atoms): 41 s on 4 vCPUs (AMD EPYC).", "CCSD(T) in a triple-zeta basis, and MP2 in a quadruple-zeta one, in the DFT code (12 atoms): 21 s on 16 vCPUs (AMD EPYC).", "CCSD(T) in a triple-zeta basis, and MP2 in a quadruple-zeta one, in the DFT code, 3 runs (4 to 6 atoms): 4 to 22 s each on 4 vCPUs (AMD EPYC).", "CCSD(T) in a triple-zeta basis, and MP2 in a quadruple-zeta one, in the DFT code (8 atoms): 80 s on 8 vCPUs (AMD EPYC)."]}